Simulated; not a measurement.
{"formula": "BiScO3", "space_group": "R3c", "property": "point defect", "of": {"defect": "N on O's site"}, "method": {"name": "r²SCAN supercell at one k-point, searched from several starting structures in PBEsol, corrected for its size, and set against HSE06's band edges", "program": "VASP 6.6.1, with our DFT code for the band edges and the permittivity, and pydefect 0.10.1 for the correction", "known_error": "Twenty-four acceptors' levels were 0.26 eV from measured ones on average, and mostly too deep; formation energies were 0.5 eV off for Schottky and Frenkel pairs, nearly all in halides, and a like calculation of neutral oxygen vacancies was 0.8 eV off."}, "notes": ["Charges from +3 to −1 were calculated, in a supercell of 60 atoms whose images lie 10.0 Å apart. There, at one mean-value k-point, away from Γ, VASP relaxed 16 defect structures with PBEsol, and then, with r²SCAN, the best at each charge that the defect held. A relaxation stops, often at its first step in the second functional, once it is predicted to gain under 4 meV more in the first or 8 meV in the second, and that gain is counted. One that runs out of steps may have up to 50 meV left. The size correction (after Kumagai and Oba) uses a static permittivity of 26 to 40 by axis.", "N₂ and O₂ are taken as no richer than at 1000 K and 1 bar, and all else is at 0 K.", "No charge more positive than +3 was calculated, though it may reach one, so a level may be missing, and the formation energy too high. Only the nearest neighbours are listed, so longer bonds may be left out. In such a compound of Bi, HSE06's gap may be too wide as well as too narrow, and the levels' depths err with it. The edges' error also passes into the formation energies of charged states, and of those with a shallow or localised carrier.", "The remaining notes are on the crystal's structure and ground state.", "With spin–orbit coupling a gap in r²SCAN is usually too narrow, so it needn't be nearer the real one than the gap without."], "caution": "Some of these results are doubtful; see the notes after them.", "values": {"host_band_gap_eV": 4.29, "stable_charges": [3, 0, -1], "further_charges_may_be_stable": true, "transition_levels": [{"charges": "+3/0", "above_valence_band_eV": 1.22, "below_conduction_band_eV": 3.07}, {"charges": "0/-1", "above_valence_band_eV": 1.35, "below_conduction_band_eV": 2.94}], "formation_energy_with_fermi_level_at_valence_band_top_eV": {"+3": 0.11, "+2": 1.84, "+1": 2.64, "0": 3.77, "-1": 5.13}, "formation_energy_with_fermi_level_in_mid_gap_eV": 2.98, "growth_for_these_energies": {"favours_the_defect": "most", "chemical_potentials_from_elements_at_0_K_eV": {"N": -1.03, "O": -2.14}, "in_equilibrium_with": ["the phases into which the crystal would decompose, in its place", "elemental Bi", "N₂ gas at 1000 K and 1 bar", "solid Bi₂O₃ from the Materials Project"]}, "unpaired_electrons": {"+3": 0, "0": 1, "-1": 0}, "capture_of_a_carrier": {"charge_before": 0, "captures": "electron", "zero_phonon_line_eV": 2.94, "relaxation_energy_eV": 0.9, "mean_phonon_energy_meV": 48, "huang_rhys_factor": 18.8, "classical_barrier_to_nonradiative_capture_eV": 1.16, "emission_peak_if_radiative_eV": 2.04, "emission_width_at_300_K_eV": 0.57}}, "structure": {"cell": {"a": 5.756, "c": 14.423}, "sites": [["Bi", "6a", 0, 0, 0], ["Sc", "6a", 0, 0, 0.2148], ["O", "18b", 0.1013, 0.359, 0.2772]], "relaxed_in": "r²SCAN", "starting_structure": "a calculated one from the Materials Project"}, "ground_state": {"method": "r²SCAN", "program": "our DFT code", "energy_above_hull_meV_per_atom": 27, "magnetic_order": "none"}, "notes_on_the_results": {"notes": ["Aligned by the mean electrostatic potential, HSE06's valence-band top lies 0.51 eV below r²SCAN's, and its conduction-band bottom 0.20 eV above r²SCAN's, whose gap is 3.58 eV with the supercell's settings. These values leave out spin–orbit coupling, which narrows the ground state's gap by 0.46 eV. Unless it is said below, a deep level stays put while those edges move, so its depth changes by that edge's shift.", "The level (+3/0) takes more than one electron at once (negative U), and there the charge +2 lies 0.51 eV higher and +1 lies 0.09 eV higher.", "At a charge of −1, it has 2 Sc at 2.11 to 2.22 Å and 2 Bi at 2.22 to 2.25 Å, where O had 2 Sc at 2.05 to 2.19 Å and 1 Bi at 2.26 Å. At a charge of 0, with one unpaired electron and 54% of the atoms' spin on one N, it has 2 Sc at 2.17 to 2.27 Å and 2 Bi at 2.29 to 2.38 Å, where O had 2 Sc at 2.05 to 2.19 Å and 2 Bi at 2.26 to 2.56 Å. At a charge of +3, it has 2 O at 1.45 Å, 1 Sc at 2.15 Å and 1 Bi at 2.27 Å, where O had 2 Sc at 2.05 to 2.19 Å and 1 Bi at 2.26 Å (of which 1 Sc is now 3.55 Å away), and lies 1.7 Å off the site, and one Bi atom has moved 1.0 Å away from the defect's site.", "These energies put the crystal 27 meV per atom above its competing phases of other formulas, which is within the functional's error, so it is taken as level with them, which narrows the chemical potentials' range or fixes them.", "At a charge of 0 the defect can capture an electron from the conduction-band bottom, which frees 2.94 eV. The atoms then move, by 3.2 amu^½ Å in mass-weighted distance, and give 0.90 eV to phonons, so the emission peaks at 2.04 eV. Of that relaxation, 0.33 eV is the correction for the cell's size, mostly for the ions' polarisation beyond it. The motion and its forces are only those within the cell. By the forces that set off that motion, the phonons' mean energy is 48 meV, and so the Huang–Rhys factor is 19. That makes the band 0.49 eV wide at half its height in the cold, and 0.57 eV at 300 K. The two states' parabolas cross 1.2 eV up, which is the classical barrier to capture without light. Any error in HSE06's gap passes into these energies. Stiff modes rule the phonons' mean energy, so the Huang–Rhys factor is a lower bound. The electron is taken from its band's edge, though by this method it first traps itself in this crystal, by 0.46 eV, which would lower the zero-phonon line by as much. In our tests in GaN, this method's emission peaks were 0.15 to 0.9 eV too low.", "Another form of this crystal is 2 meV per atom lower, so this one may be unstable to a distortion that this supercell can't hold.", "The remaining notes are on the crystal's structure and ground state.", "Without spin–orbit coupling, a wide gap in r²SCAN of an oxide of Bi is typically within about 10% of the measured edge of absorption."]}, "run_times": {"this_property": ["Our DFT code, r²SCAN single point (10 atoms, 4×4×4 k-mesh): 10 s on 4 vCPUs (Intel Xeon).", "Our DFT code, HSE06 single point with band energies (10 atoms, 50 k-points, bands at 4 k-points): 23 s on 16 vCPUs (AMD EPYC).", "Our DFT code, r²SCAN single point with band energies (10 atoms, 5×5×5 k-mesh, bands at 4 k-points): 6 s on 4 vCPUs (AMD EPYC 9R45).", "Our DFT code, r²SCAN DFPT Γ-point phonons, permittivity and Born charges with their ground state (10 atoms, 4×4×4 k-mesh, further k-points of its own for the field's response): 18 s on 16 vCPUs (AMD EPYC).", "pydefect, finite-size charge corrections, 25 runs: 1 to 4 s each on 4 vCPUs, summing to 48 s.", "Its runs, timed or not, include those on the perfect crystal, and any on an element, but not those behind its hull of competing phases."]}}